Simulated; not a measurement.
{"formula": "Bi14WO24", "space_group": "P1", "property": "band gap", "method": {"name": "HSE06, without phonons or spin–orbit coupling, but for the values that name the coupling", "program": "dft", "known_error": "In our tests on 25 oxides of early transition metals to which it gave 2 to 4 eV, HSE06 missed the measured gap, mostly an edge of absorption, by 0.4 eV on average, and was usually too wide."}, "notes": ["HSE06's band edges were sought on its k-mesh, at points where the ground state's bands lie at or near their edges, and where its own levels pointed to a narrower gap. So a place that symmetry doesn't fix is usually taken from those bands, and is only rough.", "The change that spin–orbit coupling makes to the gap is from HSE06 made self-consistent with it.", "HSE06's band edges weren't searched for again with the coupling, so its gap with that may really be narrower.", "Coordinates of k are in the reciprocal axes of the conventional cell."], "caution": "The crystal's structure or ground state is in some doubt; see the notes after the results.", "structure": {"cell": {"a": 8.773, "b": 8.8, "c": 10.597, "alpha": 114.23, "beta": 114.21, "gamma": 89.84}, "sites": [["Bi", "1a", 0, 0, 0], ["Bi", "1a", 0.0245, 0.4951, 0.3381], ["Bi", "1a", 0.0817, 0.9403, 0.6553], ["Bi", "1a", 0.1195, 0.4359, 0.0056], ["Bi", "1a", 0.2098, 0.872, 0.3162], ["Bi", "1a", 0.2791, 0.3493, 0.6588], ["Bi", "1a", 0.3452, 0.7786, 0.0061], ["Bi", "1a", 0.4249, 0.2823, 0.3375], ["Bi", "1a", 0.4896, 0.7442, 0.6555], ["Bi", "1a", 0.6183, 0.6896, 0.3416], ["Bi", "1a", 0.6874, 0.1558, 0.6603], ["Bi", "1a", 0.7745, 0.6607, -0.0007], ["Bi", "1a", 0.8266, 0.0866, 0.3356], ["Bi", "1a", 0.9086, 0.5609, 0.6925], ["W", "1a", 0.54, 0.1918, 0.9698], ["O", "1a", 0.0141, 0.6211, 0.1609], ["O", "1a", 0.0412, 0.033, 0.4832], ["O", "1a", 0.0638, 0.403, 0.5131], ["O", "1a", 0.1016, 0.8205, 0.8466], ["O", "1a", 0.1576, 0.518, 0.846], ["O", "1a", 0.1776, 0.3402, 0.244], ["O", "1a", 0.2252, 0.7109, 0.4849], ["O", "1a", 0.2555, 0.9786, 0.1557], ["O", "1a", 0.3127, 0.6776, 0.1627], ["O", "1a", 0.3793, 0.222, 0.4908], ["O", "1a", 0.4244, 0.3452, 0.0391], ["O", "1a", 0.4349, 0.5921, 0.7539], ["O", "1a", 0.4428, 0.0998, 0.7641], ["O", "1a", 0.5566, 0.8886, 0.494], ["O", "1a", 0.5527, 0.5485, 0.5], ["O", "1a", 0.5371, 0.0273, 0.0267], ["O", "1a", 0.6703, 0.8464, 0.245], ["O", "1a", 0.7538, 0.2874, 0.0369], ["O", "1a", 0.7362, 0.2216, 0.5088], ["O", "1a", 0.7988, 0.7623, 0.8463], ["O", "1a", 0.8593, 0.4635, 0.8468], ["O", "1a", 0.8854, 0.7263, 0.5078], ["O", "1a", 0.9345, 0.0957, 0.7559], ["O", "1a", 0.9517, 0.9145, 0.154]], "relaxed_in": "r²SCAN", "starting_structure": "a calculated one from the Materials Project"}, "values": {"band_gap_eV": 3.8, "gap_type": "indirect", "valence_top_at": "near k = (0.02, 0.02, −0.25)", "conduction_bottom_at": "zone-boundary point k = (0.5, −0.5, 0)", "least_direct_gap_eV": 3.85, "least_direct_gap_at": "near k = (0, 0, 0.08)", "band_gap_with_spin_orbit_eV": 3.47, "least_direct_gap_with_spin_orbit_eV": 3.5}, "ground_state": {"method": "r²SCAN", "program": "dft", "energy_above_hull_meV_per_atom": 5, "band_gap_eV": 3.15, "band_gap_with_spin_orbit_eV": 2.84, "magnetic_order": "none"}, "notes_on_the_results": {"notes": ["The remaining notes are on the crystal's structure and ground state.", "The crystal's relaxation moved far from the starting structure.", "Learned potentials relaxed some other structures of this formula and put them higher, and DFT didn't calculate them, so one may still be lower.", "The ground state's band edges weren't searched for again with spin–orbit coupling, so its gap with that may be too wide."]}, "run_times": {"this_property": ["HSE06 single point with band energies, 2 runs (39 atoms): 67 s (8 k-points, bands at 3 k-points) and 2.1 min (12 k-points, bands at 9 k-points) on 32 vCPUs (AMD EPYC).", "HSE06+SOC single point with band energies (39 atoms, 8 k-points, bands at 3 k-points): 45 min on 8 vCPUs (AMD EPYC).", "Together these used 7.7 vCPU-hours."]}}